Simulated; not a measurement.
{"formula": "C44H24N4", "space_group": "P-1", "property": "orbital make-up of the electronic states", "method": {"name": "r²SCAN+rVV10, with Löwdin's projections of the states", "program": "our DFT code", "known_error": "In our tests on 61 crystals, our DFT code and VASP agreed within 0.05 eV on a centre and 1 point on a share nine times in ten, but another choice of orbitals often changes a share by 10 to 60% of itself, and typically moves a centre by 0.1 eV, or by 0.3 for an early metal's d and 0.7 for a metal's p."}, "notes": ["Our DFT code projects the states on free atoms' orbitals, made orthogonal by Löwdin's method, and our own script averages over energy, so counts and shares are approximate.", "A shell's centre is the mean energy of the middle 80% of its filled states, over all its element's atoms, and its marks are the means around their 10% and 90% points. Its count includes its share of the bonds, so a formally empty shell has one too.", "Energies are from the valence-band top, and states are counted down to −12 eV. A shell may have gaps between its marks, so its centre is a mean and needn't be a level. Weight in a distant band can pull a mark far out, and the centre too.", "The shares of the highest filled and the lowest empty state are means over any states that are degenerate with them. Those within 0.3 eV can differ, since a flatter band nearby can outweigh that state.", "The rest of the states lies in shells that aren't named, such as most elements' outer s, or in no orbital, as between the atoms."], "caution": "Some of these results are doubtful; see the notes after them.", "structure": {"cell": {"a": 6.795, "b": 10.045, "c": 11.804, "alpha": 107.83, "beta": 107, "gamma": 93.82}, "sites": [["C", "2i", 0.0106, 0.0637, 0.4868], ["C", "2i", 0.0346, 0.8116, 0.6643], ["C", "2i", 0.0547, 0.3155, 0.434], ["C", "2i", 0.0576, 0.9394, 0.6403], ["C", "2i", 0.0994, 0.1951, 0.587], ["C", "2i", 0.1201, 0.3197, 0.5585], ["C", "2i", 0.1452, 0.0723, 0.7387], ["C", "2i", 0.1653, 0.1952, 0.7134], ["C", "2i", 0.2112, 0.7716, 0.0269], ["C", "2i", 0.2171, 0.0316, 0.1019], ["C", "2i", 0.2819, 0.6166, 0.3141], ["C", "2i", 0.2916, 0.656, 0.9688], ["C", "2i", 0.2928, 0.9098, 0.041], ["C", "2i", 0.2971, 0.1651, 0.1143], ["C", "2i", 0.3786, 0.7082, 0.44], ["C", "2i", 0.4088, 0.6491, 0.5368], ["C", "2i", 0.4153, 0.9141, 0.3722], ["C", "2i", 0.4392, 0.8535, 0.4693], ["C", "2i", 0.453, 0.675, 0.9222], ["C", "2i", 0.4574, 0.9304, 0.9931], ["C", "2i", 0.4626, 0.1888, 0.0672], ["C", "2i", 0.4738, 0.0556, 0.4021], ["H", "2i", 0.0719, 0.4128, 0.4135], ["H", "2i", 0.0838, 0.7551, 0.0618], ["H", "2i", 0.0889, 0.8129, 0.7609], ["H", "2i", 0.0927, 0.015, 0.1388], ["H", "2i", 0.1987, 0.0743, 0.8353], ["H", "2i", 0.1903, 0.4198, 0.6345], ["H", "2i", 0.2337, 0.2955, 0.7897], ["H", "2i", 0.2258, 0.5505, 0.9599], ["H", "2i", 0.2377, 0.2565, 0.1607], ["H", "2i", 0.3519, 0.8457, 0.2744], ["H", "2i", 0.457, 0.1009, 0.3282], ["H", "2i", 0.4845, 0.4149, 0.1238], ["N", "2i", 0.1997, 0.5455, 0.2098], ["N", "2i", 0.4366, 0.6047, 0.6189]], "relaxed_in": "r²SCAN+rVV10", "starting_structure": "a measured one from the Crystallography Open Database"}, "values": {"filled_shells": {"C 2p": {"electrons_per_atom": 2.7, "centre_eV": -5.29, "lower_mark_eV": -10.0, "upper_mark_eV": -1.7}, "H 1s": {"electrons_per_atom": 0.7, "centre_eV": -6.23, "lower_mark_eV": -10.1, "upper_mark_eV": -3.5}, "N 2p": {"electrons_per_atom": 3.5, "centre_eV": -4.14, "lower_mark_eV": -5.2, "upper_mark_eV": -2.7}}, "shares_within_0.3_eV_of_the_valence_band_top_percent": {"C 2p": 99, "the rest": 1}, "shares_within_0.3_eV_of_the_conduction_band_bottom_percent": {"C 2p": 73, "N 2p": 26, "the rest": 1}, "shares_of_the_highest_filled_state_percent": {"C 2p": 99, "the rest": 1}, "shares_of_the_lowest_empty_state_percent": {"C 2p": 69, "N 2p": 29, "the rest": 1}}, "ground_state": {"method": "r²SCAN+rVV10", "program": "our DFT code", "energy_above_hull_meV_per_atom": 227, "magnetic_order": "none"}, "notes_on_the_results": {"notes": ["What a shell has below the lowest energy that is counted, as in the 2s bands of N, O and F, is left out, so its count can be short. That limit may run through a band here, so the marks and centres of H 1s may depend on it.", "The remaining notes are on the crystal's structure and ground state.", "In r²SCAN+rVV10, a gap as narrow as this crystal's is often half the real one, or less."]}, "run_times": {"this_property": ["Our DFT code, r²SCAN+rVV10 single point with density of states (72 atoms, 45 k-points, 324-point k-mesh for the density of states): 6.7 min on 16 vCPUs (Intel Xeon)."]}}